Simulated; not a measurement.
{"formula": "Sr3NiAu", "space_group": "C2/m", "property": "electric field gradients and quadrupole couplings", "method": {"name": "r²SCAN", "program": "our DFT code", "known_error": "These runs use our DFT code's usual PAW data, as the ground state did."}, "notes": ["The gradients are for atoms at rest. Vzz is the tensor's principal value of largest size. A coupling is the size of eQVzz/h, for the isotope's tabulated quadrupole moment Q (Stone, IAEA, INDC(NDS)-0833, 2021). A site's number counts its element's sites in the structure's order.", "Spin–orbit coupling is left out, which can move the gradients at and beside Au. In our tests it moved some heavy elements' by next to nothing, and Bi's in Bi₂Se₃ by over half.", "The gradients are those of the magnetic state, whose order, uneven filling of the orbitals or slight distortion can give a site a gradient or an asymmetry that the structure's symmetry forbids. Where it makes a site's atoms differ, the largest is given. An NQR line leaves out the hyperfine field of that order, which would split it."], "caution": "Some of these results are doubtful; see the notes after them.", "values": {"sites": {"Sr1": {"Vzz_1e21_V_per_m2": -1.52, "asymmetry": 0.98, "isotope": "87Sr", "quadrupole_coupling_size_MHz": 11.2, "highest_NQR_line_MHz": 1.71}, "Sr2": {"Vzz_1e21_V_per_m2": -2.68, "asymmetry": 0.56, "isotope": "87Sr", "quadrupole_coupling_size_MHz": 19.8, "highest_NQR_line_MHz": 3.21}, "Sr3": {"Vzz_1e21_V_per_m2": -3.02, "asymmetry": 0.43, "isotope": "87Sr", "quadrupole_coupling_size_MHz": 22.3, "highest_NQR_line_MHz": 3.66}, "Ni": {"Vzz_1e21_V_per_m2": -2.68, "asymmetry": 0.23, "isotope": "61Ni", "quadrupole_coupling_size_MHz": 10.5, "highest_NQR_line_MHz": 5.3}, "Au": {"Vzz_1e21_V_per_m2": -5.75, "asymmetry": 0.26, "Vzz_axis": "at 26° to its shortest bond (to Au)", "isotope": "197Au", "quadrupole_coupling_size_MHz": 76.1, "highest_NQR_line_MHz": 38.5}}}, "structure": {"cell": {"a": 18.157, "b": 4.144, "c": 9.405, "beta": 100.34}, "sites": [["Sr", "4i", 0.058, 0, 0.3444], ["Sr", "4i", 0.2188, 0, 0.7054], ["Sr", "4i", 0.3945, 0, 0.0422], ["Ni", "4i", 0.235, 0, 0.0305], ["Au", "4i", 0.4258, 0, 0.3906]], "relaxed_in": "r²SCAN", "starting_structure": "a calculated one from the Alexandria database"}, "ground_state": {"method": "r²SCAN", "program": "our DFT code", "energy_above_hull_meV_per_atom": 69, "magnetic_order": "ferromagnetic", "kind_of_order_is_decided_in_this_method": false}, "notes_on_the_results": {"notes": ["The gradient at Au is less sure than the known error says. Those of linear gold(I) were 11 to 38% too small, and those of square-planar gold(III) up to 1.9 mm/s off, most of all where the measured one is near zero.", "The gradient at Ni is less sure than the known error says. In our repeats of gradients over 0.3 × 10²¹ V/m² that passed our other checks, our DFT code's and VASP's sizes differed by over a quarter at 17 of 48 sites of Ni, against 4% of the sites of most other elements.", "At Sr1, Sr2, Sr3 and Ni, a coarser mesh of k-points may change the gradient by up to a quarter, or by 0.04 × 10²¹ V/m² where it is small.", "Where the asymmetry is near 1, Vzz's sign and axis say little.", "The remaining notes are on the crystal's structure and ground state.", "The crystal's relaxation moved far from the starting structure.", "The magnetic order is undecided, since the lowest states are too close to rank with confidence. DFT often gives a metal weak moments that the real one lacks, so this one's may not be real."]}, "run_times": {"this_property": ["Our DFT code, r²SCAN single point with electric field gradients (10 atoms, 1,280 k-points, spin-polarised): 4.2 min on 16 vCPUs (Intel Xeon).", "Our DFT code, r²SCAN single point with electric field gradients on a coarser k-mesh as a check (10 atoms, 576 k-points, spin-polarised): 2.8 min on 16 vCPUs (Intel Xeon).", "Together these used 1.9 vCPU-hours."]}}